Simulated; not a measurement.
{"formula": "CaInTaO5", "space_group": "C2/c", "property": "Bader charges", "method": {"name": "r²SCAN, with Bader's analysis of the density", "program": "our DFT code", "known_error": "In our tests on over 100 crystals, our DFT code's and VASP's mean charges of an element differed by 0.01 e in the median, and by about 0.3 e at most, in perchlorates, where our DFT code's match a calculation with all the electrons."}, "notes": ["A Bader charge is not an oxidation state: in a salt it's usually smaller, and in an alloy it also counts how the atoms share the space.", "Our own script averages the atoms' charges, and gives any maximum of the density on a bond between two like atoms of a non-metal or metalloid to those atoms.", "The values leave out spin–orbit coupling.", "The remaining notes are on the crystal's structure and ground state.", "In a wide-gap oxide of Ti, V, Nb, Ta, Mo or W, the gap in r²SCAN is typically 0 to 15% below the measured edge of absorption, by our tests."], "caution": "The crystal's structure or ground state is in some doubt; see the notes after the results.", "structure": {"cell": {"a": 7.721, "b": 9.151, "c": 7.776, "beta": 118.78}, "sites": [["Ca", "4e", 0, 0.3053, 0.25], ["In", "4e", 0, 0.6631, 0.25], ["Ta", "4a", 0, 0, 0], ["O", "4e", 0, 0.0415, 0.25], ["O", "8f", 0.0147, 0.2172, 0.5367], ["O", "8f", 0.2091, 0.4977, 0.8631]], "relaxed_in": "r²SCAN", "starting_structure": "a calculated one from the Open Quantum Materials Database"}, "values": {"mean_charges_e": {"Ca": 1.62, "In": 1.91, "Ta": 3.07, "O": -1.32}, "mean_basin_volumes_Å3": {"Ca": 13.2, "In": 15.4, "Ta": 9.0, "O": 16.6}}, "ground_state": {"method": "r²SCAN", "program": "our DFT code", "energy_above_hull_meV_per_atom": 126, "magnetic_order": "none"}, "notes_on_the_results": {"notes": ["The remaining notes are on the crystal's structure and ground state.", "The crystal's relaxation moved far from the starting structure."]}, "run_times": {"this_property": ["Our DFT code, r²SCAN single point with Bader charges (16 atoms, 160 k-points): 14 s on 16 vCPUs (AMD EPYC)."]}}